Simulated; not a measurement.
{"formula": "Ta3CrB8", "space_group": "P6/mmm", "property": "relaxed structure and formation energy", "method": {"name": "r²SCAN", "program": "dft", "known_error": "On magnetic metals in our tests, it missed measured formation enthalpies by 0.08 eV per atom and volumes by 2% on average. Its competing phases and elements may have used any of our builds. Put on one zero, their energies agreed within 0.13 meV per atom in nine of ten, but about one magnetic run in fifty ended in another state."}, "notes": ["A learned potential took the relaxation's first steps, and DFT finished it. No distortion of lower symmetry was looked for, except any that an order of spins or orbitals brings, so the crystal may be unstable against one.", "The values with spin–orbit coupling rest on a further run, with no atom moved and the spins started along c. All the others leave it out.", "The hull is built from a list of measured and predicted phases of these elements, in the same method. Most of those were relaxed by a learned potential and then loosely by DFT, which in a few left the potential's cell as it was.", "In our tests the cohesive energies of 22 transition metals missed by 0.4 eV per atom on average, and a compound carries its elements' errors in proportion.", "The states at the Fermi level are averaged over about 0.1 eV.", "A label such as Ta1 counts that element's sites, in the structure's order.", "The formation energy is relative to bcc Ta, antiferromagnetic bcc Cr and α-rhombohedral B.", "Our list of phases has no other structure of this formula, so none was compared.", "r²SCAN puts the magnetic metals Cr, Fe and Co too low in energy beside many of their compounds, so one that has been made can seem unstable, most of all where that element is among its competing phases. In our tests, the formation energies of CoSb, Co₂P, Zr₂Co, HfCo₂, FeGe, FeSi and Cr₃Si lay about 0.1 to 0.2 eV per atom above measured ones, but those of Pt's alloys with Cr or Fe (CrPt₃, FePt, FePt₃ and Fe₃Pt) lay about as far below.", "r²SCAN can give a metal moments that are too large, or that the real one lacks, and can choose the wrong order."], "caution": "Some of these results are doubtful; see the notes after them.", "values": {"formation_energy_eV_per_atom": -0.619, "energy_above_hull_meV_per_atom": 48, "cohesive_energy_eV_per_atom": 7.03, "band_gap_eV": 0.0, "states_at_fermi_level_per_eV_per_atom": 0.22, "unenhanced_sommerfeld_coefficient_mJ_per_K2_per_mol_of_atoms": 0.53, "density_g_per_cm3": 10.66, "volume_Å3_per_atom": 8.84, "magnetic_order": "antiferromagnetic", "kind_of_order_is_decided_in_this_method": false, "net_moment_μB_per_formula_unit": 0.0, "formation_energy_with_spin_orbit_eV_per_atom": -0.615, "band_gap_with_spin_orbit_eV": 0.0, "states_at_fermi_level_with_spin_orbit_per_eV_per_atom": 0.23, "dimensions_of_bonding": 3, "is_polar": false, "nearest_neighbours_Å": {"B–B": 1.77, "Cr–B": 2.33, "Ta–B": 2.41}, "neighbours": {"Ta1": "12 B at 2.43 Å and 8 Ta (6 at 3.07 and 2 at 3.29 Å)", "Ta2": "12 B (6 at 2.41 and 6 at 2.45 Å), 7 Ta (6 at 3.07 and 1 at 3.29 Å) and 1 Cr at 3.20 Å", "Cr": "12 B at 2.33 Å, 6 Cr at 3.07 Å and 2 Ta at 3.20 Å", "B1": "3 B at 1.77 Å and 6 Ta (3 at 2.41 and 3 at 2.43 Å)", "B2": "3 B at 1.77 Å, 3 Cr at 2.33 Å and 3 Ta at 2.45 Å"}, "lowest_mixture_of_other_formulas": [{"formula": "Ta5B12", "space_group": "R-3m", "share_of_atoms": 0.797, "formation_energy_eV_per_atom": -0.711, "structure_is_from": "our own calculations"}, {"formula": "CrB", "space_group": "I4_1/amd", "share_of_atoms": 0.167, "formation_energy_eV_per_atom": -0.424, "structure_is_from": "the Materials Project"}, {"formula": "Ta3B4", "space_group": "Immm", "share_of_atoms": 0.036, "formation_energy_eV_per_atom": -0.827, "structure_is_from": "the Materials Project"}], "energy_above_that_mixture_meV_per_atom": 48}, "structure": {"cell": {"a": 3.072, "c": 12.985}, "sites": [["Ta", "1a", 0, 0, 0], ["Ta", "2e", 0, 0, 0.2532], ["Cr", "1b", 0, 0, 0.5], ["B", "4h", "1/3", "2/3", 0.1275], ["B", "4h", "1/3", "2/3", 0.3832]], "relaxed_in": "r²SCAN", "before_relaxation": {"source": "a calculated one, made by putting other elements into a structure from the Materials Project or the Crystallography Open Database and relaxing it with the learned potential PET-OMat", "space_group": "P6/mmm", "cell": {"a": 3.09, "c": 12.833}, "sites": [["Ta", "1a", 0, 0, 0], ["Ta", "2e", 0, 0, 0.2614], ["Cr", "1b", 0, 0, 0.5], ["B", "4h", "1/3", "2/3", 0.1298], ["B", "4h", "1/3", "2/3", 0.3874]]}}, "notes_on_the_results": {"notes": ["The magnetic order is undecided, since the lowest states are too close to rank with confidence."]}, "run_times": {"relaxation_and_ground_state": ["The learned potential PET-OMat, first guess at the structure, which DFT may not use (12 atoms): 10 s on 4 vCPUs (AMD EPYC).", "r²SCAN single point, 13 runs: from 5 s (12 atoms, 128 k-points, spin-polarised) to 2.3 min (48 atoms, 144 k-points, spin-polarised, light settings) on 4 vCPUs, summing to 7.2 min.", "r²SCAN single point (12 atoms, 1,024 k-points, spin-polarised): 10 s on 16 vCPUs (AMD EPYC).", "r²SCAN relaxation, 2 runs (spin-polarised): 22 s (12 atoms, 432 k-points, 6 steps) and 2.4 min (24 atoms, 512 k-points, 7 steps) on 4 vCPUs (Intel Xeon).", "r²SCAN single point with band energies (24 atoms, 512 k-points, bands at 116 k-points, spin-polarised): 86 s on 4 vCPUs (Intel Xeon 6975P-C).", "r²SCAN single point with density of states (24 atoms, 200 k-points, 1,600-point k-mesh for the density of states, spin-polarised): 86 s on 4 vCPUs (Intel Xeon Platinum 8488C).", "r²SCAN+SOC single point with density of states (24 atoms, 200 k-points, 1,600-point k-mesh for the density of states): 2.3 min on 16 vCPUs (AMD EPYC).", "Together these used 92 vCPU-minutes."]}}